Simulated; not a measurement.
{"formula": "CH3Cl3Sn", "space_group": "Pnma", "property": "band gap", "method": {"name": "HSE06, without phonons or spin–orbit coupling, but for the values that name the coupling", "program": "dft", "known_error": "In our tests on crystals of molecules or rare-gas atoms, HSE06's gap was 2 to 4.6 eV narrower than our G₀W₀'s and 3.8 narrower than one measured band gap, though 0.3 above one edge of absorption."}, "notes": ["The change that spin–orbit coupling makes to the gap is from HSE06 made self-consistent with it.", "If this is a halide perovskite, its gap with the coupling is far too narrow: in our tests by 0.5 eV with germanium, and in static cubic cells by 1.1 to 2.1 with tin and 1.5 with lead."], "values": {"band_gap_eV": 5.08, "gap_type": "direct", "valence_top_at": "Γ", "conduction_bottom_at": "Γ", "least_direct_gap_eV": 5.08, "band_gap_with_spin_orbit_eV": 5.07, "least_direct_gap_with_spin_orbit_eV": 5.07}, "structure": {"cell": {"a": 6.317, "b": 9.497, "c": 10.169}, "sites": [["Sn", "4c", -0.0002, 0.25, 0.0249], ["C", "4c", 0.1647, 0.25, 0.477], ["H", "4c", 0.115, 0.25, 0.3746], ["H", "8d", 0.1127, 0.1555, 0.5278], ["Cl", "4c", 0.197, 0.25, 0.8322], ["Cl", "8d", 0.149, 0.0633, 0.1455]], "relaxed_in": "r²SCAN+rVV10", "starting_structure": "a measured one from the Crystallography Open Database"}, "ground_state": {"method": "r²SCAN+rVV10", "program": "dft", "energy_above_hull_meV_per_atom": 42, "band_gap_eV": 4.21, "band_gap_with_spin_orbit_eV": 4.2, "magnetic_order": "none"}, "notes_on_the_results": {"notes": ["The remaining notes are on the crystal's structure and ground state.", "Its volume ends 6% smaller than in the measured structure from which it began. The calculation leaves out thermal and zero-point expansion."]}, "run_times": {"this_property": ["HSE06 single point with band energies (32 atoms, 12 k-points, bands at 6 k-points): 21 s on 16 vCPUs (AMD EPYC).", "HSE06 single point (32 atoms, 8 k-points): 26 s on 16 vCPUs (Intel Xeon).", "HSE06+SOC single point (32 atoms, 8 k-points): 2.4 min on 16 vCPUs (Intel Xeon).", "Together these used 51 vCPU-minutes."]}}